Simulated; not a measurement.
{"reaction": "TeMe(NHtBu) → TeMe + NHtBu", "what": "Loss of NHtBu from (tert-butylamido)(methyl)tellurium as a radical, in the gas", "ligands": {"Me": "methyl", "NHtBu": "tert-butylamido"}, "about": "Each species is calculated as one uncharged molecule in vacuum, in its lowest form found, whatever its form in a real solid, liquid or vapour. Molecules are chosen to fill series, and some have never been made.", "series": ["Loss of NHtBu from MMe(NHtBu) as a radical, in the gas", "Loss of X from TeMeX as a radical, in the gas", "Loss of NHtBu from Te(NHtBu)Z as a radical, in the gas"], "method": {"program": "The DFT code, in Gaussian basis sets, with all electrons and scalar relativity (X2C).", "structures": "Shapes, conformers and spins were searched with the learned potential OrbMol-v2. The lowest few of each spin were then relaxed in PBE0-D3(BJ), which also gave the harmonic vibrations. That used x2c-TZVPPall on C and H, and the energies' basis on other atoms.", "energies": "Single points on those structures, each with a search for lower electronic states, in x2c-TZVPPall (quadruple zeta from K on) with added diffuse functions, and with no counterpoise correction. Open shells are unrestricted, and so is a singlet where that lowers it. Each species has the spin that is lowest in ωB97M-V, which is the main method. ωB97M(2) is a double hybrid.", "CCSD(T)": "On restricted Hartree–Fock orbitals, in x2c-TZVPPall, plus MP2's change on going to x2c-QZVPPall with added diffuse functions. Hf to Hg instead have cc-pwCVTZ-PP and cc-pwCVQZ-PP, with core potentials. The valence is correlated, with any shells just under it, and the rest is frozen. It isn't extrapolated to a complete basis.", "thermal_terms": "An ideal gas at 1 bar, of rigid rotors with PBE0-D3(BJ)'s unscaled harmonic vibrations. The entropy of modes under about 100 cm⁻¹ is damped by Grimme's formula. Only one conformer counts, so entropies and free energies of floppy molecules are rough. All the methods share these terms, and the spin–orbit shift.", "charges_and_bond_orders": "Intrinsic charges and spin populations come from the DFT code's own form of intrinsic atomic orbitals, and bond orders are Wiberg–Mayer indices in similar orbitals.", "spin_orbit_coupling": "Its shift is that of self-consistent two-component PBE0, in a triple-zeta basis with spin–orbit core potentials on heavy atoms. A light degenerate radical has its first-order lowering instead, and a free F, Cl or Br atom has its hydride's shift plus that lowering (an atom's from the DFT code's built-in PBE atom)."}, "check_against_measurements": "This reaction counts as unchecked, as the check had too few cases like it. On 36 measured main-group bond enthalpies (nearly all to H, halogens or alkyls, and none of them to Ga or In), ωB97M-V is off by a mean of 10 kJ/mol (3.1%), and passes the marks that were set beforehand.", "check_of_the_search": "Of 139 random reactions that were searched again, with 2.5 times the effort and other random starts, 0 of 263 species and 2 of 32 saddles came out over 4 kJ/mol lower. The largest fall in a barrier was 41 kJ/mol (13%). The reaction enthalpies moved by a mean of 0.1 kJ/mol (0.04%). That leaves out 1 whose repeat hadn't ended.", "doubts": ["TeMe has a degenerate ground state, whose spin–orbit lowering (about 22 kJ/mol to first order) is treated only roughly, and may be missed in part or wholly. Every method shares that error."], "products_less_reactants": {"enthalpy_at_298_K_kJ_per_mol": {"ωB97M-V": 196.2, "PBE0-D3(BJ)": 194.5, "r²SCAN-D4": 181.9, "ωB97M(2)": 208.6, "CCSD(T)": 204.4}, "agreement": "The 5 values agree on its sign. They span 27 kJ/mol, or 14% of ωB97M-V's.", "its_parts_kJ_per_mol": {"ωB97M-V electronic energy": 232.9, "spin–orbit shift": -23.2, "PBE0-D3(BJ) zero-point energy": -15.4, "heating to 298 K": 1.9}, "PBE0-D3(BJ)_entropy_at_298_K_J_per_mol_K": 172, "ωB97M-V_Gibbs_energy_at_1_bar_kJ_per_mol": {"298 K": 145, "500 K": 108, "700 K": 71}, "D3(BJ)_dispersion's_part_of_PBE0's_value_kJ_per_mol": 15.7}, "the_broken_bond_in_PBE0-D3(BJ)": {"ligand": "NHtBu", "distances_Å": {"Te–N": 2.027}, "bond_order": 0.92, "relaxed_force_constant_N_per_m": 238, "ligand's_intrinsic_charge_e": -0.28, "ligand's_Bader_charge_e": -0.42, "electronic_energy_to_part_the_unrelaxed_fragments_kJ_per_mol": 237, "their_relaxation_afterwards_kJ_per_mol": {"the rest": 0, "the ligand": -7}}, "ceilings_on_the_rate": {"method": "A rough ceiling, as no path was searched: the equilibrium constant, times the rate at which the two products would rejoin if every collision of hard spheres 5 Å across did so, and at most kT/h. A barrier to rejoining, a change of spin or the need to line up makes the real rate lower, perhaps by powers of ten. It's the forward rate alone, in the high-pressure limit, so a small molecule at a reactor's pressure can be far slower, and a surface far faster. The rates aren't checked against measurements, and an error of 10 kJ/mol changes one 8-fold at 300 °C. The methods share their entropies, whose error can be tenfold too, and isn't in the spread.", "200 °C": {"log10_of_the_rate_per_s": {"ωB97M-V": -2.7, "PBE0-D3(BJ)": -2.5, "r²SCAN-D4": -1.2, "ωB97M(2)": -4.1, "CCSD(T)": -3.6}, "spread_across_methods_in_powers_of_ten": 2.9, "in_ωB97M-V": {"set_by": "the products' parting", "ΔH_kJ_per_mol": 195, "log10_of_the_prefactor_of_exp(−ΔH/RT)_per_s": 18.8}}, "300 °C": {"log10_of_the_rate_per_s": {"ωB97M-V": 1.1, "PBE0-D3(BJ)": 1.2, "r²SCAN-D4": 2.4, "ωB97M(2)": -0.1, "CCSD(T)": 0.3}, "spread_across_methods_in_powers_of_ten": 2.4, "in_ωB97M-V": {"set_by": "the products' parting", "ΔH_kJ_per_mol": 194, "log10_of_the_prefactor_of_exp(−ΔH/RT)_per_s": 18.8}}, "400 °C": {"log10_of_the_rate_per_s": {"ωB97M-V": 3.7, "PBE0-D3(BJ)": 3.9, "r²SCAN-D4": 4.8, "ωB97M(2)": 2.8, "CCSD(T)": 3.1}, "spread_across_methods_in_powers_of_ten": 2.1, "in_ωB97M-V": {"set_by": "the products' parting", "ΔH_kJ_per_mol": 193, "log10_of_the_prefactor_of_exp(−ΔH/RT)_per_s": 18.7}}}, "species": [{"species": "TeMe(NHtBu)", "name": "(tert-butylamido)(methyl)tellurium", "formula": "C5H13NTe", "spin": "singlet", "starts_relaxed": {"by the learned potential": 32, "by DFT, until clearly higher": 2}, "in_PBE0-D3(BJ)": {"bonds_to_the_centre": [{"ligand": "Me", "count": 1, "distances_Å": {"Te–C": 2.131}, "bond_order": 0.97, "relaxed_force_constant_N_per_m": 221, "ligand's_intrinsic_charge_e": -0.15}, {"ligand": "NHtBu", "count": 1, "distances_Å": {"Te–N": 2.027}, "bond_order": 0.92, "relaxed_force_constant_N_per_m": 238, "ligand's_intrinsic_charge_e": -0.28}], "angles_degrees": {"C–Te–N": [94]}, "centre's_charge_e": {"intrinsic": 0.43, "Bader": 0.64}, "dipole_moment_D": 0.75, "highest_filled_level_eV": -5.76, "orbital_gap_eV": 5.07, "zero_point_energy_kJ_per_mol": 458.4, "entropy_at_298_K_J_per_mol_K": 422, "strongest_harmonic_infrared_bands_[cm⁻¹,km/mol]": [[1246, 70], [3038, 51], [3116, 47], [3121, 40], [3136, 45]], "atoms_Å": "Te 0.000 0.000 0.000; C -0.314 -2.054 0.473; H -1.211 -2.382 -0.053; H -0.455 -2.150 1.546; H 0.543 -2.636 0.142; C 3.331 -0.891 0.011; C 2.934 0.371 0.759; C 3.081 1.588 -0.152; C 3.822 0.542 1.989; N 1.565 0.206 1.271; H 4.357 -0.815 -0.352; H 2.679 -1.047 -0.852; H 3.255 -1.761 0.666; H 4.111 1.702 -0.499; H 2.440 1.483 -1.030; H 2.797 2.501 0.376; H 3.542 1.438 2.549; H 4.868 0.646 1.696; H 3.727 -0.320 2.650; H 1.345 0.945 1.926"}}, {"species": "TeMe", "name": "methyltellurium", "formula": "CH3Te", "spin": "doublet", "⟨S²⟩_in_ωB97M-V": 0.753, "starts_relaxed": {"by the learned potential": 16, "by DFT, until clearly higher": 3}, "in_PBE0-D3(BJ)": {"bonds_to_the_centre": [{"ligand": "Me", "count": 1, "distances_Å": {"Te–C": 2.135}, "bond_order": 1.03, "relaxed_force_constant_N_per_m": 219, "ligand's_intrinsic_charge_e": -0.12}], "centre's_charge_e": {"intrinsic": 0.12, "Bader": 0.19}, "centre's_intrinsic_spin_population": 1.0, "dipole_moment_D": 1.29, "highest_filled_level_eV": -5.91, "orbital_gap_eV": 2.19, "zero_point_energy_kJ_per_mol": 91.1, "entropy_at_298_K_J_per_mol_K": 263, "strongest_harmonic_infrared_bands_[cm⁻¹,km/mol]": [[441, 16], [544, 4], [1250, 7], [1456, 10], [3070, 5]], "atoms_Å": "Te 0.000 0.000 0.000; C -0.967 1.304 1.387; H -1.546 2.053 0.854; H -0.231 1.764 2.041; H -1.639 0.683 1.980"}}, {"species": "NHtBu", "name": "tert-butylaminyl radical", "formula": "C4H10N", "smiles": "CC(C)(C)[NH]", "spin": "doublet", "⟨S²⟩_in_ωB97M-V": 0.754}], "run_times": ["search over shapes, conformers and spins, with the learned potential OrbMol-v2, 3 runs (5 to 20 atoms): 19 to 139 s each on 4 vCPUs (AMD EPYC).", "PBE0-D3(BJ) relaxations and vibrations, in the DFT code (20 atoms): 226 s on 8 vCPUs (AMD EPYC).", "single points in four functionals, with PBE0's charges and bond orders, in the DFT code (20 atoms): 158 s on 8 vCPUs (AMD EPYC).", "PBE0-D3(BJ) relaxations and vibrations, in the DFT code, 2 runs (5 to 15 atoms): 48 to 118 s each on 4 vCPUs (AMD EPYC).", "single points in four functionals, with PBE0's charges and bond orders, in the DFT code, 2 runs (5 to 15 atoms): 47 to 65 s each on 4 vCPUs (AMD EPYC).", "PBE0 single points without and with spin–orbit coupling, in the DFT code (20 atoms): 18 s on 8 vCPUs (AMD EPYC).", "CCSD(T) in a triple-zeta basis, and MP2 in a quadruple-zeta one, in the DFT code, 2 runs (15 to 20 atoms): 133 to 467 s each on 16 vCPUs (AMD EPYC).", "PBE0 single points without and with spin–orbit coupling, in the DFT code, 2 runs (5 to 15 atoms): 15 to 109 s each on 4 vCPUs (AMD EPYC).", "CCSD(T) in a triple-zeta basis, and MP2 in a quadruple-zeta one, in the DFT code (5 atoms): 40 s on 8 vCPUs (AMD EPYC).", "PBE0-D3(BJ) single points of the two unrelaxed fragments, in the DFT code (5 atoms): 18 s on 4 vCPUs (AMD EPYC)."]}